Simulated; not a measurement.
{"formula": "HfNb3O6", "space_group": "R-3", "property": "surface energy and band edges", "of": {"face": "(1 0 -1 1)", "termination": "O, with O at 0.37 Å and HfNb at 0.83 Å beneath it as cut"}, "method": {"name": "r²SCAN on a slab, with HSE06 for the band edges that are marked so", "program": "dft", "known_error": "In our tests on ten faces, ionisation energies were on average 0.4 eV off in HSE06 and 0.8 in r²SCAN, and up to 1.1 and 1.7 too low (MgO), and seven faces' affinities 0.3 and 0.4 eV off on average, and up to 0.9 and 1.2; the surface energy is untested."}, "notes": ["The cut breaks 4.6 Hf–O (2.01 Å) and 4.6 Nb–O (2.30 Å) bonds per nm², for the two new faces together.", "The slab is bare and stoichiometric. A learned potential (PET-OMat) chose its cut and starting positions, from which r²SCAN relaxed it, with its middle held. A reconstruction may have been missed.", "The values leave out spin–orbit coupling.", "The remaining notes are on the crystal's structure and ground state.", "The gap in r²SCAN is typically 20 to 30% too narrow, by our tests."], "values": {"surface_energy_J_per_m2": 1.04, "ionisation_energy_eV": 4.34, "electron_affinity_eV": 3.06, "ionisation_energy_hse06_eV": 4.69, "electron_affinity_hse06_eV": 2.68, "gap_at_face_eV": 1.27, "tensile_surface_stress_averaged_over_directions_N_per_m": -0.4, "outer_atoms_move_out_from_slab_middle_A": {"O": -0.05}}, "structure": {"cell": {"a": 8.152, "c": 14.552}, "sites": [["Hf", "6c", 0, 0, 0.2246], ["Nb", "18f", 0.0212, 0.2101, 0.4226], ["O", "18f", 0.0223, 0.2041, 0.6726], ["O", "18f", 0.0818, 0.5043, 0.8306]], "relaxed_in": "r²SCAN", "starting_structure": "a guess, made by putting other elements into another crystal's structure, and relaxing or resizing it with learned potentials", "slab": {"atoms": 60, "thickness_A": 19.1, "surface_cell": {"a": 6.76, "b": 6.76, "gamma": 105.8}}}, "ground_state": {"method": "r²SCAN", "program": "dft", "energy_above_hull_meV_per_atom": 0, "magnetic_order": "none"}, "run_times": {"this_property": ["The learned potential PET-OMat, first guess at the structure, which DFT may not use (20 atoms): 12 s on 4 vCPUs (AMD EPYC).", "The learned potential PET-OMat, screening and relaxations of candidate slabs, 4 runs: from 77 s (at most 128 atoms, 1 face) to 7.9 min (at most 128 atoms, 14 faces) on 16 vCPUs (AMD EPYC), summing to 16 min.", "r²SCAN relaxation in a fixed cell, 9 runs (cell with vacuum): from 21 s (40 atoms, 9 k-points, 6 steps) to 9.3 min (160 atoms, 12 k-points, 10 steps) on 16 vCPUs (AMD EPYC), summing to 21 min.", "r²SCAN single point, 11 runs: from 14 s (40 atoms, 9 k-points, cell with vacuum) to 5.3 min (160 atoms, 24 k-points, cell with vacuum) on 16 vCPUs (AMD EPYC), summing to 15 min.", "r²SCAN single point, 4 runs: from 17 s (20 atoms, 36 k-points) to 44 s (20 atoms, 72 k-points) on 4 vCPUs (AMD EPYC), summing to 2.0 min.", "r²SCAN single point with band energies, 4 runs (cell with vacuum): from 40 s (60 atoms, 9 k-points, bands at 20 k-points) to 7.1 min (160 atoms, 24 k-points, bands at 11 k-points) on 16 vCPUs (AMD EPYC), summing to 14 min.", "r²SCAN single point with band energies, 2 runs (20 atoms, bands at 1 k-point): 9 s (3×3×3 k-mesh) and 12 s (4×4×4 k-mesh) on 4 vCPUs (AMD EPYC).", "HSE06 single point with band energies (20 atoms, 4×4×4 k-mesh, bands at 1 k-point): 58 s on 16 vCPUs (AMD EPYC).", "HSE06 single point (40 atoms, 4 k-points, cell with vacuum): 7.9 min on 16 vCPUs (AMD EPYC).", "r²SCAN single point (100 atoms, 6 k-points, cell with vacuum): 45 s on 16 vCPUs (AMD EPYC).", "HSE06 single point, 3 runs (cell with vacuum): from 91 s (60 atoms, 4 k-points) to 12 min (100 atoms, 6 k-points) on 16 vCPUs (AMD EPYC), summing to 15 min.", "Together these used 24 vCPU-hours.", "These runs were for 4 cuts of its faces together."]}}